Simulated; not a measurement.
{"conductor": "W (bcc)", "boundary": "Σ3 (77-8)/(-1-14)[1-10] asymmetric tilt boundary", "disorientation_deg": 60.0, "series": ["The resistance of grain boundaries in W (bcc): the misorientation of the (111) twin, on other planes through [1-10]", "The resistance of the Σ3 (77-8)/(-1-14)[1-10] asymmetric tilt boundary in cubic conductors"], "method": "Landauer transmission at zero bias between two semi-infinite perfect crystals, from plane-wave PAW DFT in our DFT code, in r²SCAN, PBEsol, LAK (the meta-GGA of Lebeda, Aschebrock and Kümmel) and PBEsol+SOC (with spin–orbit coupling), all on one structure. The junction's potential comes from a slab of 196 atoms, with about 15 Å or more of each crystal, k-points that span 38 Å or more, a Gaussian smearing of 0.1 eV and no search for lower electronic states. Each crystal's potential comes from a bulk run of its own. The plane waves fade out smoothly around 330 eV in r²SCAN, 330 eV in PBEsol, 570 eV in LAK and 330 eV in PBEsol+SOC. The conductance per area, G, is averaged over the electrons' energies at 300 K, with the atoms at rest, and is summed over 388 inequivalent k-points in r²SCAN, which the program refined. With G₁ and G₂ the perfect crystals' ballistic conductances, the specific resistance is 1/G − (1/G₁ + 1/G₂)/2, a formula that takes the arriving electrons' directions to be randomised. 1 fΩ m² is 10⁻¹⁵ Ω m². In r²SCAN, PBEsol, LAK and PBEsol+SOC we left out the program's second self-consistent run, at 300 K and on refined k-points.", "structure_found_by": "The clean boundary is flat, ordered and at 0 K. 1,480 trials on interatomic potentials, ranked by the learned potential PET-MAD, proposed its forms. r²SCAN relaxed the best in a periodic bicrystal, whose boundaries are about 13 Å apart, and this is the lowest that ended soundly, or the simplest that ties with it. It was then set between two perfect crystals at r²SCAN's lattice, which were held at the offset of that bicrystal's grains, and r²SCAN relaxed the 19 Å between them again, in a slab with about 7 Å or more of each.", "tests": "On 15 ordered grain boundaries in 11 conductors, 25 Å of each crystal in the slab changed the resistance by at most 0.5%. Relaxing a region about 10 Å thicker around each of those boundaries changed its resistance by at most 2%. As a second code, SIESTA with TBtrans repeated 200 of our smaller ordered boundaries in PBEsol, on the same structures and by the same formula. Of those, 95 had a guest, and 183 were drawn at random. It gave no result on 2 more. Our DFT code's whole resistance differed from SIESTA's by a median 1.3%, and by at most 20%.", "lab_check": "This method missed its lab check. As a share of what measured polycrystals show for each boundary crossed, which is itself uncertain by up to twofold, the median resistance of clean coincidence boundaries was about 90% in Al, 20% in Cu and 20% in Ni. Against less certain measurements it was about 50% in Au and 80% in Mo. Aluminium's coherent twin resisted 9 times as much as in its one measurement, in each of two programs. Earlier studies by this method missed too, as real boundaries in bulk metals resisted more than the calculated ones.", "doubts": ["Some of these results are doubtful; see the notes after them."], "results": {"r²SCAN": {"specific_resistance_fOhm_m2": 1.16, "conductance_per_fOhm_m2": 0.4287, "perfect_crystal's_ballistic_conductance_per_fOhm_m2": {"lower grain": 0.841, "upper grain": 0.87}, "percent_of_channels_reflected": {"lower grain": 49.1, "upper grain": 50.7}, "percent_that_must_reflect_for_want_of_a_channel_at_the_same_wavevector_of_this_cell": {"lower grain": 6.0, "upper grain": 9.0}, "program's_estimate_of_the_k_sum's_error_in_the_conductance_percent": 0.8}, "PBEsol": {"specific_resistance_fOhm_m2": 1.09, "conductance_per_fOhm_m2": 0.4642, "perfect_crystal's_ballistic_conductance_per_fOhm_m2": {"lower grain": 0.927, "upper grain": 0.951}, "percent_of_channels_reflected": {"lower grain": 49.9, "upper grain": 51.2}, "percent_that_must_reflect_for_want_of_a_channel_at_the_same_wavevector_of_this_cell": {"lower grain": 6.0, "upper grain": 9.0}, "program's_estimate_of_the_k_sum's_error_in_the_conductance_percent": 0.8}, "LAK": {"specific_resistance_fOhm_m2": 1.38, "conductance_per_fOhm_m2": 0.3686, "perfect_crystal's_ballistic_conductance_per_fOhm_m2": {"lower grain": 0.734, "upper grain": 0.763}, "percent_of_channels_reflected": {"lower grain": 49.8, "upper grain": 51.7}, "percent_that_must_reflect_for_want_of_a_channel_at_the_same_wavevector_of_this_cell": {"lower grain": 5.0, "upper grain": 9.0}, "program's_estimate_of_the_k_sum's_error_in_the_conductance_percent": 0.8}, "PBEsol+SOC": {"specific_resistance_fOhm_m2": 1.29, "conductance_per_fOhm_m2": 0.3943, "perfect_crystal's_ballistic_conductance_per_fOhm_m2": {"lower grain": 0.79, "upper grain": 0.812}, "percent_of_channels_reflected": {"lower grain": 50.1, "upper grain": 51.4}, "percent_that_must_reflect_for_want_of_a_channel_at_the_same_wavevector_of_this_cell": {"lower grain": 7.0, "upper grain": 10.0}, "program's_estimate_of_the_k_sum's_error_in_the_conductance_percent": 0.9}}, "range_across_methods_as_percent_of_their_mean": 23.4, "resistivity_that_one_such_boundary_across_a_line_every_10_nm_would_add_uOhm_cm": {"r²SCAN": 11.6, "PBEsol": 10.9, "LAK": 13.8, "PBEsol+SOC": 12.9}, "copper_calculated_likewise": {"boundary": "Σ5 (210)[001] symmetric tilt boundary", "specific_resistance_fOhm_m2": {"r²SCAN": 0.142, "PBEsol": 0.14, "LAK": 0.146}, "this_boundary's_over_that": {"r²SCAN": 8.2, "PBEsol": 7.8, "LAK": 9.5}}, "the_boundary": {"about": "In r²SCAN, for the clean boundary in the periodic bicrystal. A bond joins atoms within 3.83 Å. An atom is disturbed if its neighbours lie, as a root mean square, over a tenth of the shortest bond from their places in either grain.", "lattice_constants_A": [3.169, 3.169, 3.169], "energy_J_m2": 1.294, "excess_volume_A3_per_A2": 0.13, "repeat's_area_A2": 63.9, "the_boundary's_plane_is": "no mirror or glide plane", "disturbed_atoms_per_nm2": 23.5, "net_bonds_missing_per_nm2": 6.3, "shortest_distances_A": {"bicrystal": {"W–W": 2.55}, "bulk": {"W–W": 2.74}}}, "its_electrons": {"method": "r²SCAN", "percent_reflected_at_0.15_eV_below_the_Fermi_level_at_it_and_0.15_eV_above": [49, 50, 52], "least_and_most_Bader_charge_e": {"between_the_crystals": {"W": [-0.13, 0.11]}, "in_the_lower_crystal": {"W": 0.01}}}, "structure": {"repeat_in_the_plane_A": [[4.4816, 0.0, 0.0], [-2.2408, 14.2604, 0.0]], "lower_crystal": {"fills_the_heights_below_A": 3.234, "vectors_A": [[-4.4816, 0.0, 0.0], [-2.2408, -14.2604, 0.0], [2.2408, 3.8732, 0.249]], "atoms_A": [["W", 0.0, 5.194, 6.097]]}, "atoms_between_A": [["W", 0.0, 5.369, 3.366], ["W", 2.241, 9.24, 3.607], ["W", 0.0, 13.115, 3.858], ["W", 0.0, 2.724, 4.105], ["W", 2.241, 6.603, 4.355], ["W", 0.0, 10.474, 4.604], ["W", 0.0, 0.083, 4.857], ["W", 2.241, 3.96, 5.104], ["W", 0.0, 7.837, 5.349], ["W", 2.241, 11.703, 5.602], ["W", 2.241, 1.32, 5.846], ["W", 0.0, 5.193, 6.089], ["W", 2.241, 9.069, 6.35], ["W", 0.0, 12.936, 6.599], ["W", 0.0, 2.55, 6.838], ["W", 2.241, 6.429, 7.095], ["W", 0.0, 10.295, 7.351], ["W", 2.241, 14.163, 7.588], ["W", 2.241, 3.79, 7.833], ["W", 0.0, 7.657, 8.09], ["W", 2.241, 11.526, 8.346], ["W", 2.241, 1.145, 8.586], ["W", 0.0, 5.022, 8.822], ["W", 2.241, 8.887, 9.093], ["W", 0.0, 12.759, 9.339], ["W", 0.0, 2.389, 9.542], ["W", 2.241, 6.245, 9.833], ["W", 0.0, 10.119, 10.094], ["W", 2.241, 14.002, 10.316], ["W", 2.241, 3.606, 10.603], ["W", 0.0, 7.491, 10.82], ["W", 2.241, 11.36, 11.079], ["W", 2.241, 0.95, 11.315], ["W", 0.0, 4.912, 11.555], ["W", 2.241, 8.677, 11.831], ["W", 0.0, 12.525, 12.108], ["W", 0.0, 2.443, 12.245], ["W", 2.241, 6.058, 12.549], ["W", 0.0, 9.857, 12.871], ["W", 0.0, 0.012, 13.022], ["W", 0.0, 7.185, 13.638], ["W", 2.241, 2.303, 13.726], ["W", 2.241, 11.758, 13.789], ["W", 0.0, 4.507, 14.362], ["W", 0.0, 13.956, 14.479], ["W", 2.241, 9.196, 14.507], ["W", 0.0, 1.825, 15.18], ["W", 0.0, 11.32, 15.228], ["W", 2.241, 6.591, 15.229], ["W", 2.241, 3.955, 15.857], ["W", 0.0, 8.696, 15.955], ["W", 2.241, 13.43, 15.975], ["W", 0.0, 6.038, 16.652], ["W", 2.241, 1.296, 16.688], ["W", 2.241, 10.785, 16.721], ["W", 0.0, 3.409, 17.405], ["W", 0.0, 12.907, 17.446], ["W", 2.241, 8.147, 17.452], ["W", 2.241, 5.507, 18.162], ["W", 0.0, 0.77, 18.177], ["W", 0.0, 10.263, 18.194], ["W", 2.241, 2.886, 18.894], ["W", 0.0, 7.619, 18.924], ["W", 2.241, 12.383, 18.942], ["W", 2.241, 0.242, 19.671], ["W", 0.0, 4.987, 19.658], ["W", 2.241, 9.737, 19.683], ["W", 0.0, 2.354, 20.412], ["W", 2.241, 7.096, 20.421], ["W", 0.0, 11.858, 20.426], ["W", 2.241, 4.464, 21.161], ["W", 0.0, 9.21, 21.17], ["W", 2.241, 13.974, 21.17], ["W", 0.0, 6.571, 21.912], ["W", 2.241, 11.326, 21.922], ["W", 2.241, 1.825, 21.91]], "upper_crystal": {"fills_the_heights_above_A": 22.284, "vectors_A": [[4.4816, 0.0, 0.0], [-2.2408, 4.7535, 0.0], [-2.2408, 2.1127, 0.7469]], "atoms_A": [["W", 2.241, 12.383, 18.922]]}}, "notes_on_the_results": {"doubts": ["In the transmission's longer slab r²SCAN leaves a force of 0.18 eV/Å on a relaxed atom."]}, "run_times": ["r²SCAN relaxation between two leads, in our DFT code (131 atoms): 161 s on 32 vCPUs (AMD EPYC).", "r²SCAN transmission in our DFT code (196 atoms): 6,155 s on 32 vCPUs (Intel Xeon).", "PBEsol transmission in our DFT code (196 atoms): 5,099 s on 32 vCPUs (AMD EPYC 9755).", "LAK transmission in our DFT code (196 atoms): 6,332 s on 32 vCPUs (Intel Xeon).", "PBEsol+SOC transmission in our DFT code (196 atoms): 2,153 s on one H100."]}